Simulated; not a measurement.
{"property": "XPS core-level shifts at a defect", "host": "zinc-blende GaP", "formula": "GaP", "space_group": "F-43m", "defect": "a vacancy of P next to an interstitial H", "symbol": "v_P–H_i(+2)", "charge": 2, "series": ["Core-level shifts of the host's atoms around an interstitial guest next to a vacancy of P in zinc-blende GaP"], "method": "Every value is calculated by DFT, and not measured, in the plane-wave PAW program VASP 6.6.1. The cell has 216 sites, on a lattice from r²SCAN in our DFT code, with one mean-value k-point, a cutoff of 410 eV, a finer grid for the density than usual and the PAW files Ga_GW, H and P_GW. The Ga that gets a hole has Ga_d_GW instead, whose d shell is in the valence, both with the hole and without, but not in the relaxation or the table of atoms. The start is the lowest state of this charge in an earlier search of many sites, shapes and spins, in r²SCAN and HSE06. Its relaxation is in the meta-GGA r²SCAN, as a closed shell. That state's bonds, charges and core levels are used to choose at most three atoms, within 5.5 Å of the defect. On that structure, r²SCAN, the screened hybrid HSE06 and the GGA PBEsol give each one's binding energy as the difference of two total energies (ΔSCF), without and with a whole core hole. Its electron leaves the cell, the valence electrons relax, and the atoms and the other core electrons are held. The hole has no spin, and there is no spin–orbit coupling. Such an energy holds a constant of the PAW file, so only its shift is given, from a reference in the same supercell. Our own code aligns each cell with the perfect one by its far atoms' core levels, and takes out the potential of a charged defect's images, as Kumagai and Oba's point charges (Phys. Rev. B 89, 195205) in the crystal's calculated static permittivity. Bader charges are from critic2, with the smooth valence density summed in the whole density's basins, so they can differ from all-electron ones. The warm-ups start from neutral atoms' density, which in a charged cell draws a harmless warning from VASP's mixer (BRMIX).", "definitions": "A positive shift is to a higher binding energy. It's that between two peaks of one sample, with one Fermi level, in the limit of few defects. A defect that moves the Fermi level also moves all the peaks together, which isn't counted. A charged defect's own potential is counted, with no screening by free carriers or by a nearby defect of the other sign. The initial-state part is from the Kohn–Sham core level in the ground state, and the screening part is the rest, which is negative where the electrons screen the hole better than at the reference. The final state is the one that an SCF with a closed shell reached, and there are no satellites, widths or intensities. Few atoms lie beside a dilute defect, so a shift doesn't show that its peak could be seen. A small v is a vacancy.", "lab_check": "This method missed its lab check, whose mark was a mean miss of 25%. On 36 shifts of a host's atom with one or two known bonds changed, r²SCAN's mean miss was 0.63 eV, or 56% of the measured shifts' mean size (59% in HSE06 and 52% in PBEsol). Of the 34 that were measured at 0.3 eV or more, it gave 33 the right sign and 1 almost no shift, but it gave the smaller shift of Si–H in silicon the wrong sign. All are lines of O, C, Si, Ge or As, so no metal's line was checked, and none was measured at a lone defect in a bulk crystal. They are of the same bond at a surface, at an interface or in a film, where its strain, screening and charge differ. Our shift was too large in 13 of the 14 where our defect was charged (mostly O–H), and too small in 15 of the 22 where it was neutral. On 6 shifts between two forms of a guest, mostly in heavily doped or implanted samples, r²SCAN's mean miss was 2.55 eV (89%), with every sign right. Most of that miss is from two shifts in SiO₂ between forms of opposite charge, which it made about 2.5 times too large.", "known_error": "In our tests in r²SCAN, a cell about twice as large moved 35 shifts at 16 charged defects by a mean 0.02 eV (1.5% of their mean size) and at most 0.08, and 12 shifts at 6 neutral ones by a mean 0.04 eV (6%) and at most 0.15, at a deep defect in silicon. A cutoff of 600 eV with harder PAW files for the light elements moved 20 shifts by a mean 0.01 eV (0.7%). Like atoms' core levels in the perfect cells differ by up to 0.04 eV, and mostly by under 0.01, so a shift of under 0.1 eV means little. Searching 61 defects again, with three times the random moves, found a lower state at 7 of their 183 stable charges (4%).", "notes": ["H has no core level.", "With one k-point, atoms that should be alike beside a deep defect in silicon can differ in their places and shifts, and the most shifted of them is the one given. This host has shown the same error.", "In our tests on a few gas molecules, the frozen core of this PAW file for P made P 2p shifts about 8% larger than all-electron ΔSCF's in PySCF."], "lines": [{"line": "Ga 2p", "atom": "Ga2", "which": "the Ga whose bonds the defect changes most, or one of several such, which is on or near a site of its own, 1.6 Å from the nearest part of the defect", "neighbours_in_r²SCAN": "1 H at 1.63 Å and 3 P at 2.36 Å", "Bader_charge_in_r²SCAN_e": 0.83, "against": "the line of Ga in the perfect crystal", "shift_eV": {"r²SCAN": 0.48, "HSE06": 0.49, "PBEsol": 0.45}, "agreement_between_methods": "The three methods agree on the sign. They span 0.04 eV, or 8% of their mean size.", "parts_in_r²SCAN_eV": {"initial_state": 0.43, "screening": 0.05}, "alignment_and_images_included_in_r²SCAN_eV": 0.37, "reference_sites_in_r²SCAN": [{"neighbours": "4 P at 2.36 Å", "Bader_charge_e": 0.8}]}, {"line": "P 2p", "atom": "P9", "which": "of the P at and around the defect, the one with the largest initial-state shift, which is on or near a site of its own, 3.9 Å from the nearest part of the defect", "neighbours_in_r²SCAN": "4 Ga at 2.30 to 2.41 Å", "Bader_charge_in_r²SCAN_e": -0.78, "against": "the line of P in the perfect crystal", "shift_eV": {"r²SCAN": 0.74, "HSE06": 0.75, "PBEsol": 0.69}, "agreement_between_methods": "The three methods agree on the sign. They span 0.06 eV, or 8% of their mean size.", "parts_in_r²SCAN_eV": {"initial_state": 0.76, "screening": -0.02}, "alignment_and_images_included_in_r²SCAN_eV": 0.35, "reference_sites_in_r²SCAN": [{"neighbours": "4 Ga at 2.36 Å", "Bader_charge_e": -0.8}]}, {"line": "Ga 2p", "atom": "Ga5", "which": "of the Ga at and around the defect, the one with the largest initial-state shift, which is on or near a site of its own, 2.8 Å from the nearest part of the defect", "neighbours_in_r²SCAN": "3 P at 2.29 to 2.30 Å", "Bader_charge_in_r²SCAN_e": 0.76, "against": "the line of Ga in the perfect crystal", "shift_eV": {"r²SCAN": 1.16, "HSE06": 1.25, "PBEsol": 1.06}, "agreement_between_methods": "The three methods agree on the sign. They span 0.19 eV, or 16% of their mean size.", "parts_in_r²SCAN_eV": {"initial_state": 1.2, "screening": -0.04}, "alignment_and_images_included_in_r²SCAN_eV": 0.36, "reference_sites_in_r²SCAN": [{"neighbours": "4 P at 2.36 Å", "Bader_charge_e": 0.8}]}], "structure_in_r²SCAN": {"shape": "One H lies between the sites, with 1 Ga at 1.63 Å. A 4-fold site of P is empty, 0.64 Å from the H.", "largest_force_eV_per_Å": 0.02, "triplet_above_the_closed_shell_at_this_structure_and_k_point_eV": 1.55, "nearest_and_most_shifted_atoms": {"columns": "atom, x, y and z (Å from the defect's middle), Bader charge (e), and initial-state shift (eV; Ga 2p and P 2p) from its own site in the perfect crystal, or for one of the defect's own atoms from its reference. The initial-state shifts of Ga are rough here, with the d shell frozen, which has moved them by up to 0.6 eV, or more than their size", "rows": ["H1 0.178 0.185 -0.187 -0.40 –", "Ga2 1.130 1.126 -1.125 +0.83 +0.41", "Ga3 -1.778 -1.783 -1.439 +0.75 +1.29", "Ga4 -1.778 1.441 1.785 +0.75 +1.29", "Ga5 1.454 -1.794 1.796 +0.76 +1.31", "P6 -0.170 2.521 -2.519 -0.79 +0.43", "P7 2.525 -0.178 -2.517 -0.79 +0.45", "P8 2.525 2.519 0.178 -0.79 +0.45", "P9 -2.911 -2.918 0.216 -0.78 +0.76", "P10 -2.911 -0.213 2.922 -0.78 +0.76", "P11 -0.205 -2.923 2.925 -0.79 +0.75", "P12 -0.139 -2.930 -2.566 -0.78 +0.70", "P13 -0.138 2.568 2.932 -0.78 +0.71", "P14 -2.924 2.569 0.147 -0.78 +0.69", "P15 -2.924 -0.145 -2.568 -0.78 +0.69", "P16 2.576 -2.932 0.148 -0.78 +0.70"]}, "primitive_cell_Å": ["2.7260 -2.7260 0.0000", "-2.7260 0.0000 -2.7260", "2.7260 2.7260 0.0000"], "supercell_matrix": [[-3, -6, -3], [-3, 0, 3], [-3, 0, -3]], "nearest_image_Å": 16.4}, "run_times": ["r²SCAN relaxation in VASP, with core levels and a triplet's single point (216 atoms): 1,216 s on 16 vCPUs (Intel Xeon).", "r²SCAN relaxation of the perfect cell in VASP, with core levels (216 atoms): 505 s on 16 vCPUs (AMD EPYC).", "r²SCAN single point in VASP, and its Bader charges in critic2, 2 runs (216 atoms): 823 to 886 s each on 16 vCPUs (AMD EPYC, Intel Xeon).", "r²SCAN single points without a core hole and with each, in VASP, from a semilocal warm-up, 5 runs (216 atoms): 622 to 966 s each on 16 vCPUs (AMD EPYC, Intel Xeon).", "HSE06 single point without a core hole, in VASP, from a semilocal warm-up, 5 runs (216 atoms): 1,635 to 2,166 s each on 16 vCPUs (AMD EPYC, Intel Xeon).", "HSE06 single point with a core hole, in VASP, from a semilocal warm-up, 5 runs (216 atoms): 1,768 to 2,580 s each on 16 vCPUs (AMD EPYC).", "PBEsol single points without a core hole and with each, in VASP, from a semilocal warm-up, 5 runs (216 atoms): 366 to 567 s each on 16 vCPUs (AMD EPYC, Intel Xeon).", "PBEsol single point without a core hole, in VASP, from a semilocal warm-up (216 atoms): 176 s on 16 vCPUs (Intel Xeon)."]}